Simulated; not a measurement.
{"formula": "Sr2LaWN4", "space_group": "Pmn2_1", "property": "band gap", "method": {"name": "HSE06, without phonons or spin–orbit coupling, but for the values that name the coupling", "program": "dft", "known_error": "We have no test on such magnets, and in our tests on 44 magnetic insulators of 3d metals HSE06 missed the measured gap by 0.7 eV on average."}, "notes": ["Whether the gap is direct is judged in the zone of the magnetic cell, which is twice as large as the crystal's primitive cell and folds its bands.", "That is with the moments along c, and is only an estimate, since a magnet's band edges may be other states in the two methods.", "The remaining notes are on the crystal's structure and ground state.", "r²SCAN can choose the wrong magnetic order, or give one to a crystal that really has none."], "values": {"band_gap_eV": 0.37, "gap_type": "indirect", "least_direct_gap_eV": 0.41, "band_gap_with_spin_orbit_eV": 0.37}, "structure": {"cell": {"a": 7.833, "b": 7.106, "c": 5.618}, "sites": [["Sr", "4b", 0.2479, 0.1566, 0], ["La", "2a", 0, 0.6506, 0.0065], ["W", "2a", 0, 0.3415, 0.5364], ["N", "2a", 0, 0.3465, 0.8663], ["N", "2a", 0, 0.6006, 0.4498], ["N", "4b", 0.2029, 0.2151, 0.4532]], "relaxed_in": "r²SCAN", "starting_structure": "a calculated one from the Alexandria database"}, "ground_state": {"method": "r²SCAN", "program": "dft", "energy_above_hull_meV_per_atom": 100, "band_gap_eV": 0.1, "band_gap_with_spin_orbit_eV": 0.1, "magnetic_order": "antiferromagnetic"}, "notes_on_the_results": {"notes": ["Spin–orbit coupling doesn't change the gap in r²SCAN on this structure, and so is taken not to change HSE06's.", "The coupling changes the ground state's gap by at most a third, and on average narrows its direct gaps by under a third of the least one, so the bands are taken not to be inverted by it.", "The remaining notes are on the crystal's structure and ground state.", "Each spin is spread over several atoms or lies between them. The spin density's absolute value adds up to 0.89 μB per formula unit, and the moments within atomic spheres, without their signs, to 0.12. The state that counts as parallel spins has a net moment of 1.00 μB per formula unit."]}, "run_times": {"this_property": ["HSE06 single point with band energies, 2 runs (32 atoms, 3×3×3 k-mesh, bands at 7 k-points, spin-polarised): 4.2 to 5.4 min each on 32 vCPUs (Intel Xeon).", "PBEsol+U single point (32 atoms, 6 k-points, spin-polarised): 8 s on 16 vCPUs (Intel Xeon).", "HSE06 single point (32 atoms, 3×3×3 k-mesh, spin-polarised): 18 min on 32 vCPUs (Intel Xeon).", "Together these used 15 vCPU-hours."]}}